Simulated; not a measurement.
{"formula": "CuNbN2", "space_group": "R-3m", "property": "core-level shift in X-ray photoemission", "of": {"line": "N 1s", "reference": "TiN, in space group 225"}, "method": {"name": "r²SCAN without spin–orbit coupling, with a core electron taken out of one atom in a supercell of 64 atoms, and the valence electrons relaxed (ΔSCF). Our own script subtracts the reference crystal's result", "program": "VASP 6.6.1, with our DFT code and pydefect 0.10.1 for a charged supercell's images", "known_error": "In our tests on 31 lines of mostly covalent crystals with a gap and no oxygen or halogen, it missed the measured shifts by 0.3 eV on average, usually too high, and by about 0.9 in diamond, AlN and ZnS, while in ionic oxides most shifts were about 1 eV too high."}, "notes": ["The hole leaves the supercell charged. The screening part includes a correction of +0.14 eV for its periodic images, with the electrons' permittivity of 13.8 to 17.9 that our DFT code gives in r²SCAN.", "Counted from the valence band's top, as the known error's measurements of such crystals are too, a shift tells as much of that top as of the atom's charge. Counted from the Fermi level, as most spectra are, the line would lie higher by up to that top's real distance from the conduction band. The top is r²SCAN's, whose error differs between kinds of state, so a small shift between two crystals with unlike tops may be the functional's.", "A positive shift is a higher binding energy than the reference's. The initial-state part is from the level's depth in the ground state, and the screening part is positive where the hole is screened less well than in the reference. Satellites, vibrations and surfaces are left out.", "The level's depth is from the crystal's own cell, and the screening part from two runs of the supercell with the same settings, with the hole and without. There the hole's atom is a species of its own, and the others may have softer PAW files.", "The reference was calculated at its measured structure."], "caution": "The crystal's structure or ground state is in some doubt; see the notes after the results.", "structure": {"cell": {"a": 3.145, "c": 17.35}, "sites": [["Cu", "3a", 0, 0, 0], ["Nb", "3b", 0, 0, 0.5], ["N", "6c", 0, 0, 0.1058]], "relaxed_in": "r²SCAN", "starting_structure": "a calculated one from the Materials Cloud three-dimensional crystals database, as copied in the data set Massive Atomic Diversity"}, "values": {"binding_energy_from_the_valence_band_top_eV": 395.82, "binding_energy_shift_eV": -1.35, "initial_state_part_eV": -1.44, "screening_part_eV": 0.09, "counted_from": "the valence band's top", "reference_counted_from": "the Fermi level"}, "ground_state": {"method": "r²SCAN", "program": "our DFT code", "energy_above_hull_meV_per_atom": 137, "magnetic_order": "none"}, "notes_on_the_results": {"notes": ["The remaining notes are on the crystal's structure and ground state.", "In r²SCAN, a gap as narrow as this crystal's is often half the real one, or less."]}, "run_times": {"this_property": ["Our DFT code, r²SCAN DFPT permittivity and Born charges with their ground state (4 atoms, 722 k-points, 1,728-point k-mesh for the density and further k-points of its own for the field's response): 88 s on 4 vCPUs (Intel Xeon).", "pydefect, image-charge correction: 2 s on 4 vCPUs (AMD EPYC).", "Its runs, timed or not, include those on its reference."]}}